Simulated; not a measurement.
{"formula": "Na2MgSi5O12", "space_group": "P2/c", "property": "point defect", "of": {"defect": "Ca on Na's site", "site": ["Na", "2f", 0.5, 0.4571, 0.25]}, "method": {"name": "r²SCAN supercell at one k-point, searched from several starting structures in PBEsol, corrected for its size, and set against HSE06's band edges", "program": "VASP 6.6.1, with our DFT code for the band edges and the permittivity, and pydefect 0.10.1 for the correction"}, "notes": ["Charges from +1 to −1 were calculated, in a supercell of 120 atoms whose images lie 10.1 Å apart. There, at one mean-value k-point, away from Γ, VASP relaxed twelve defect structures with PBEsol, and then, with r²SCAN, the best at each charge that the defect held. A relaxation stops, often at its first step in the second functional, once it is predicted to gain under 4 meV more in the first or 8 meV in the second, and that gain is counted. One that runs out of steps may have up to 50 meV left. The size correction (after Kumagai and Oba) uses a static permittivity of 6.5 to 7.7 by axis. Of two sites it is on the one that is lowest at a charge of +1, by 0.33 eV in PBEsol. Its other charges were started only there, and on another site its levels may differ.", "This Ca has its usual valence at a charge of +1, so at −1 the last electrons may be trapped on the host's atoms beside it. Only the nearest neighbours are listed, so longer bonds may be left out. HSE06 often makes so wide a gap too narrow, by a few tenths of an eV or, in the widest, by over 2 eV, so levels may lie further from one edge or both than is given, and one just inside the true gap may be missed. The edges' error also passes into the formation energies of charged states, and of those with a shallow or localised carrier.", "The remaining notes are on the crystal's structure and ground state.", "The gap in r²SCAN is typically 20 to 30% too narrow, by our tests."], "caution": "Some of these results are doubtful; see the notes after them.", "values": {"host_band_gap_eV": 7.0, "stable_charges": [1, -1], "further_charges_may_be_stable": true, "transition_levels": [{"charges": "+1/-1", "above_valence_band_eV": 5.97, "below_conduction_band_eV": 1.03}], "formation_energy_with_fermi_level_at_valence_band_top_eV": {"+1": -3.61, "-1": 8.33}, "formation_energy_with_fermi_level_in_mid_gap_eV": -0.11, "growth_for_these_energies": {"favours_the_defect": "most", "chemical_potentials_from_elements_at_0_K_eV": {"Ca": -2.99, "Na": -0.95}, "in_equilibrium_with": ["the phases into which the crystal would decompose, in its place", "elemental Si", "solid SiO₂ from the Materials Project", "solid Na₂Mg₂Si₆O₁₅", "solid CaMgSi₂O₆ from the Materials Project"]}}, "structure": {"cell": {"a": 5.272, "b": 8.629, "c": 9.236, "beta": 104.62}, "sites": [["Na", "2e", 0, 0.052, 0.25], ["Na", "2f", 0.5, 0.4571, 0.25], ["Mg", "2e", 0, 0.6553, 0.25], ["Si", "2f", 0.5, 0.8469, 0.25], ["Si", "4g", 0.1989, 0.3351, 0.4628], ["Si", "4g", 0.3182, 0.1515, 0.0448], ["O", "4g", 0.0854, 0.2472, 0.0924], ["O", "4g", 0.1929, 0.4942, 0.9018], ["O", "4g", 0.2606, 0.1558, 0.8621], ["O", "4g", 0.3004, 0.307, 0.6439], ["O", "4g", 0.3168, 0.0151, 0.6243], ["O", "4g", 0.3994, 0.2336, 0.3872]], "relaxed_in": "r²SCAN", "starting_structure": "a measured one from the Crystallography Open Database"}, "ground_state": {"method": "r²SCAN", "program": "our DFT code", "energy_above_hull_meV_per_atom": 13, "magnetic_order": "none"}, "notes_on_the_results": {"notes": ["Aligned by the mean electrostatic potential, HSE06's valence-band top lies 0.86 eV below r²SCAN's, and its conduction-band bottom 0.22 eV above r²SCAN's, whose gap is 5.92 eV with the supercell's settings. Unless it is said below, a deep level stays put while those edges move, so its depth changes by that edge's shift.", "The level (+1/−1) is where those two charges cross, but the charge 0 may be stable between them, since the search for a trapped electron found only one that has at most a quarter of its orbital on any one atom, and whose depth this method can't give. Such a carrier can still be a small polaron that one atom shares with its neighbours. By r²SCAN or r²SCAN+rVV10, with the self-interaction taken out, most that we examined had over two thirds of their orbital on seven atoms. The charge of −1 may not be stable at all, since the state at a charge of 0 may lie lower.", "At a charge of +1, it has 7 O at 2.35 to 2.85 Å, where Na had 7 O at 2.39 to 2.93 Å. At a charge of −1, it has 8 O at 2.33 to 2.82 Å, where Na had 6 O at 2.39 to 2.44 Å, and lies 0.6 Å off the site.", "These energies put the crystal 13 meV per atom above its competing phases of other formulas, which is within the functional's error, so it is taken as level with them, which narrows the chemical potentials' range or fixes them.", "At a charge of −1 the extra electrons spread widely from each of the search's usual starting structures that settled in PBEsol, whose conduction band lies too low. So four distorted starting structures were relaxed again at a k-point where that band lies 0.71 eV higher. The lowest structure that kept those electrons localised was relaxed in r²SCAN at the usual k-point, and kept them there too.", "These further numbers aren't settled. A state at a charge of 0 isn't counted, since a carrier might trap itself more deeply. If it is counted, then by r²SCAN's own states, at +1, 0 and −1, the metastable (+1/0) lies 0.39 eV below the conduction-band bottom. At a charge of 0 the search for a trapped electron found one that is bound by 1.25 eV, but only 18% of it lies on its leading atom. The distortion that traps the electron costs 3.25 eV, so that its light would peak at 2.51 eV.", "O₂ is taken as no richer than at 1000 K and 1 bar, and all else is at 0 K. With the Fermi level less than 3.61 eV above the valence-band top its energy is below zero, so it would form until it had pushed the Fermi level back."], "on_the_method": {"known_error": "Twenty donors' levels were 0.15 eV from measured ones on average, but the seven deeper than 0.1 eV were 0.4 off and the worst 1.4; formation energies were 0.5 eV off for Schottky and Frenkel pairs, nearly all in halides, and a like calculation of neutral oxygen vacancies was 0.8 eV off."}}, "run_times": {"this_property": ["Our DFT code, r²SCAN single point (40 atoms, 24 k-points): 16 s on 4 vCPUs (AMD EPYC).", "Our DFT code, HSE06 single point with band energies (40 atoms, 16 k-points, bands at 1 k-point): 2.4 min on 16 vCPUs (Intel Xeon).", "Our DFT code, r²SCAN single point with band energies (40 atoms, 54 k-points, bands at 4 k-points): 10 s on 16 vCPUs (Intel Xeon).", "Our DFT code, r²SCAN DFPT Γ-point phonons, permittivity and Born charges with their ground state (40 atoms, 24 k-points, further k-points of its own for the field's response): 1.7 min on 16 vCPUs (AMD EPYC).", "pydefect, finite-size charge corrections, 18 runs: 2 to 9 s each on 4 vCPUs (AMD EPYC), summing to 67 s.", "Its runs, timed or not, include those on the perfect crystal, and any on an element, but not those behind its hull of competing phases."]}}